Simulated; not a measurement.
{"formula": "NbSeCl3", "space_group": "P2/c", "property": "point defect", "of": {"defect": "Se vacancy"}, "method": {"name": "r²SCAN+rVV10 supercell at one k-point, searched from several starting structures in PBEsol, corrected for its size, and set against HSE06's band edges", "program": "VASP 6.6.1, with our DFT code for the band edges and the permittivity, and pydefect 0.10.1 for the correction", "known_error": "Seven anion vacancies' levels were 0.6 eV from measured ones on average; formation energies were 0.5 eV off for Schottky and Frenkel pairs, nearly all in halides, and a like calculation of neutral oxygen vacancies was 0.8 eV off."}, "notes": ["Charges from +4 to −2 were calculated, in a supercell of 80 atoms whose images lie 13.4 Å apart. There, at one mean-value k-point, away from Γ, VASP relaxed twelve defect structures with PBEsol, and then, with r²SCAN+rVV10, the best at each charge that the defect held. A relaxation stops, often at its first step in the second functional, once it is predicted to gain under 4 meV more in the first or 8 meV in the second, and that gain is counted. One that runs out of steps may have up to 50 meV left. The size correction (after Kumagai and Oba) uses a static permittivity of 4.6 to 8.7 by axis.", "Cl₂ is taken as no richer than at 1000 K and 1 bar, and all else is at 0 K.", "Only the nearest neighbours are listed, so longer bonds may be left out."], "caution": "Some of these results are doubtful; see the notes after them.", "structure": {"cell": {"a": 6.255, "b": 6.715, "c": 11.932, "beta": 98.67}, "sites": [["Nb", "4g", 0.0732, 0.145, 0.1459], ["Se", "4g", 0.1719, 0.429, 0.3016], ["Cl", "4g", 0.1563, 0.1793, 0.5446], ["Cl", "4g", 0.2508, 0.0507, 0.8046], ["Cl", "4g", 0.3612, 0.2905, 0.0673]], "relaxed_in": "r²SCAN+rVV10", "starting_structure": "a measured one from the Crystallography Open Database"}, "values": {"host_band_gap_eV": 1.81, "stable_charges": [0], "transition_levels": [], "formation_energy_with_fermi_level_at_valence_band_top_eV": {"0": 0.62}, "formation_energy_with_fermi_level_in_mid_gap_eV": 0.62, "growth_for_these_energies": {"favours_the_defect": "most", "chemical_potentials_from_elements_at_0_K_eV": {"Se": -0.24}, "in_equilibrium_with": ["solid NbCl₅ from the Materials Project", "solid Nb₃SeCl₇ (structure by analogy)"]}, "opposite_growth": {"chemical_potentials_from_elements_at_0_K_eV": {"Se": -0.12}, "in_equilibrium_with": ["solid NbCl₅ from the Materials Project", "solid NbSe₂Cl₂ from the Materials Project"], "adds_to_formation_energy_eV": 0.12}}, "ground_state": {"method": "r²SCAN+rVV10", "program": "our DFT code", "energy_above_hull_meV_per_atom": 0, "magnetic_order": "none"}, "notes_on_the_results": {"notes": ["Aligned by the mean electrostatic potential, HSE06's valence-band top lies 0.41 eV below r²SCAN+rVV10's, and its conduction-band bottom 0.40 eV above r²SCAN+rVV10's, whose gap is 1.00 eV with the supercell's settings. Unless it is said below, a deep level stays put while those edges move, so its depth changes by that edge's shift.", "The defect is neutral at every Fermi level, with no level in the gap. No negative state was found to be stable in the gap (though the crossing (0/−1) lies only 0.24 eV inside the conduction band).", "At a charge of 0, one Se atom nearby moves 1.1 Å, to lie between two empty sites, and then has 2 Nb at 2.46 Å.", "These numbers aren't settled, and are only for information. With the Fermi level at the valence-band top, the formation energy came out at 2.67 eV at a charge of −1.", "The remaining notes are on the crystal's structure and ground state.", "At its size, the gap in r²SCAN+rVV10 is typically 20 to 40% too narrow, by our tests, and can be under half the real one."]}, "run_times": {"this_property": ["Our DFT code, r²SCAN single point (20 atoms, 24 k-points): 12 s on 4 vCPUs (AMD EPYC).", "Our DFT code, r²SCAN single point (20 atoms, 90 k-points): 11 s on 16 vCPUs (AMD EPYC).", "Our DFT code, r²SCAN single point with band energies, 2 runs (20 atoms, 24 k-points): 15 s (bands at 33 k-points) and 19 s (bands at 76 k-points) on 16 vCPUs (AMD EPYC).", "Our DFT code, r²SCAN single point with band energies (20 atoms, 24 k-points, bands at 8 k-points): 16 s on 4 vCPUs (AMD EPYC).", "Our DFT code, HSE06 single point with band energies (20 atoms, 36 k-points, bands at 2 k-points): 4.6 min on 32 vCPUs (AMD EPYC).", "Our DFT code, r²SCAN single point with band energies (20 atoms, 50 k-points, bands at 4 k-points): 8 s on 16 vCPUs (AMD EPYC).", "Our DFT code, r²SCAN DFPT Γ-point phonons, permittivity and Born charges with their ground state (20 atoms, 48 k-points, further k-points of its own for the field's response): 2.5 min on 16 vCPUs (AMD EPYC).", "pydefect, finite-size charge corrections, 11 runs: 2 to 4 s each on 4 vCPUs (AMD EPYC), summing to 29 s.", "Its runs, timed or not, include those on the perfect crystal, and any on an element, but not those behind its hull of competing phases."]}}